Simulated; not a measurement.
{"formula": "Y3MgRh2", "space_group": "Ibam", "property": "electric field gradients and quadrupole couplings", "method": {"name": "r²SCAN", "program": "dft", "known_error": "In our tests on 74 crystals, 83 quadrupole couplings of various elements lay typically 10% from the measured ones, and within 25% four times in five, though small ones can be far off."}, "notes": ["The gradients are for atoms at rest. Vzz is the tensor's principal value of largest size. A coupling is the size of eQVzz/h, for the isotope's tabulated quadrupole moment Q (Stone, IAEA, INDC(NDS)-0833, 2021). A site's number counts its element's sites in the structure's order."], "caution": "Some of these results are doubtful; see the notes after them.", "values": {"sites": {"Y1": {"Vzz_1e21_V_per_m2": -0.65, "asymmetry": 0.14}, "Y2": {"Vzz_1e21_V_per_m2": 3.23, "asymmetry": 0.59}, "Mg": {"Vzz_1e21_V_per_m2": -3.26, "asymmetry": 0.14, "Vzz_axis": "towards a neighbouring Rh", "isotope": "25Mg", "quadrupole_coupling_size_MHz": 15.7, "highest_NQR_line_MHz": 4.68}, "Rh": {"Vzz_1e21_V_per_m2": -8.39, "asymmetry": 0.45}}}, "structure": {"cell": {"a": 6.529, "b": 13.095, "c": 7.037}, "sites": [["Y", "4a", 0, 0, 0.25], ["Y", "8g", 0, 0.2798, 0.25], ["Mg", "4d", 0.5, 0, 0], ["Rh", "8j", 0.2072, 0.1374, 0]], "relaxed_in": "r²SCAN", "starting_structure": "a calculated one from the Alexandria database"}, "ground_state": {"method": "r²SCAN", "program": "dft", "energy_above_hull_meV_per_atom": 88, "magnetic_order": "none"}, "notes_on_the_results": {"notes": ["Among the atoms of Mg, Vzz lies along 2 different directions.", "At Y1, Y2 and Rh, a coarser mesh of k-points may change the gradient by up to a quarter, or by 0.04 × 10²¹ V/m² where it is small."]}, "run_times": {"this_property": ["r²SCAN single point with electric field gradients, 2 runs (12 atoms): 17 s (320 k-points) and 32 s (600 k-points) on 16 vCPUs (Intel Xeon)."]}}